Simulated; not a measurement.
{"formula": "KSb5S8", "space_group": "Pc", "property": "orbital make-up of the electronic states", "method": {"name": "r²SCAN+rVV10, with Löwdin's projections of the states", "program": "our DFT code", "known_error": "In our tests on 61 crystals, our DFT code and VASP agreed within 0.05 eV on a centre and 1 point on a share nine times in ten, but another choice of orbitals often changes a share by 10 to 60% of itself, and typically moves a centre by 0.1 eV, or by 0.3 for an early metal's d and 0.7 for a metal's p."}, "notes": ["Our DFT code projects the states on free atoms' orbitals, made orthogonal by Löwdin's method, and our own script averages over energy, so counts and shares are approximate.", "A shell's centre is the mean energy of the middle 80% of its filled states, over all its element's atoms, and its marks are the means around their 10% and 90% points. Its count includes its share of the bonds, so a formally empty shell has one too.", "Energies are from the valence-band top, and states are counted down to −17 eV. A shell may have gaps between its marks, so its centre is a mean and needn't be a level. Weight in a distant band can pull a mark far out, and the centre too.", "The shares of the highest filled and the lowest empty state are means over any states that are degenerate with them. Those within 0.3 eV can differ, since a flatter band nearby can outweigh that state.", "The rest of the states lies in shells that aren't named, such as most elements' outer s, or in no orbital, as between the atoms. Most metals' empty p shells aren't projected on, so their neighbours' counts and shares take in part of that weight.", "These states are calculated without spin–orbit coupling, which would split Sb 5p.", "The remaining notes are on the crystal's structure and ground state.", "The gap in r²SCAN+rVV10 is typically 20 to 30% too narrow, by our tests."], "values": {"filled_shells": {"K 3p": {"electrons_per_atom": 6.0, "centre_eV": -13.0, "lower_mark_eV": -13.2, "upper_mark_eV": -12.6}, "Sb 5s": {"electrons_per_atom": 1.8, "centre_eV": -8.12, "lower_mark_eV": -13.6, "upper_mark_eV": -1.2}, "Sb 5p": {"electrons_per_atom": 2.4, "centre_eV": null, "lower_mark_eV": null, "upper_mark_eV": -1.3}, "S 3p": {"electrons_per_atom": 4.6, "centre_eV": -2.4, "lower_mark_eV": -5.8, "upper_mark_eV": -0.6}}, "shares_within_0.3_eV_of_the_valence_band_top_percent": {"S 3p": 74, "Sb 5s": 13, "Sb 5p": 10, "the rest": 3}, "shares_within_0.3_eV_of_the_conduction_band_bottom_percent": {"Sb 5p": 57, "S 3p": 24, "Sb 5s": 5, "the rest": 14}, "shares_of_the_highest_filled_state_percent": {"S 3p": 75, "Sb 5s": 14, "Sb 5p": 8, "the rest": 2}, "shares_of_the_lowest_empty_state_percent": {"Sb 5p": 60, "S 3p": 22, "Sb 5s": 4, "the rest": 14}}, "structure": {"cell": {"a": 8.183, "b": 19.437, "c": 12.074, "beta": 131.16}, "sites": [["K", "2a", 0, 0.0507, 0], ["K", "2a", 0.0763, 0.441, 0.2703], ["Sb", "2a", 0.0549, 0.1294, 0.734], ["Sb", "2a", 0.2591, 0.2606, 0.2551], ["Sb", "2a", 0.2812, 0.2274, 0.5612], ["Sb", "2a", 0.4449, 0.3709, 0.0579], ["Sb", "2a", 0.4847, 0.0457, 0.4684], ["Sb", "2a", 0.5005, 0.4574, 0.7193], ["Sb", "2a", 0.6723, 0.1505, 0.2956], ["Sb", "2a", 0.68, 0.214, 0.0029], ["Sb", "2a", 0.8725, 0.2888, 0.8129], ["Sb", "2a", 0.9149, 0.3519, 0.5328], ["S", "2a", 0.0357, 0.1587, 0.2137], ["S", "2a", 0.0596, 0.4011, 0.8543], ["S", "2a", 0.077, 0.1105, 0.5429], ["S", "2a", 0.0961, 0.4606, 0.5517], ["S", "2a", 0.2483, 0.2781, 0.7317], ["S", "2a", 0.2973, 0.2243, 0.0818], ["S", "2a", 0.413, 0.0817, 0.9563], ["S", "2a", 0.4718, 0.4033, 0.2644], ["S", "2a", 0.513, 0.3423, 0.6034], ["S", "2a", 0.5118, 0.0355, 0.2797], ["S", "2a", 0.5509, 0.4927, 0.0547], ["S", "2a", 0.6286, 0.1972, 0.4648], ["S", "2a", 0.6517, 0.1661, 0.8058], ["S", "2a", 0.8562, 0.323, 0.0057], ["S", "2a", 0.8681, 0.0172, 0.6853], ["S", "2a", 0.914, 0.2936, 0.3518]], "relaxed_in": "r²SCAN+rVV10", "starting_structure": "a calculated one from the Materials Project"}, "ground_state": {"method": "r²SCAN+rVV10", "program": "our DFT code", "energy_above_hull_meV_per_atom": 0, "magnetic_order": "none"}, "notes_on_the_results": {"notes": ["Part of Sb 5p lies far down, among the s bands, which pull its lower mark down to −12.1 eV, and can pull its centre too, which comes out at −4.21 eV, so neither is given as a value.", "The highest energy at which K 3p holds most of the states is −12.84 eV, with no empty range between that and the next filled states."]}, "run_times": {"this_property": ["Our DFT code, r²SCAN+rVV10 single point with density of states (56 atoms, 3×3×3 k-mesh, 126-point k-mesh for the density of states): 14 min on 16 vCPUs (AMD EPYC)."]}}